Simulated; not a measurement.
{"material": "amorphous Si₄₆B₃₀P₂₄ oxide", "nominal_atomic_percent": {"B": 10.1, "O": 66.33, "P": 8.08, "Si": 15.49}, "how_its_cells_were_made": "The learned potential PET-MAD-S 1.6 cooled 6 melts of about 99 atoms (starting temperature 4200 to 4500 K) at 120 K/ps, with its pressure corrected to DFT's, to 45% of their starting temperature, and then to 300 K in a few ps. VASP, in r²SCAN+rVV10 without spin, then relaxed each glass's atoms and volume at 0 K. Springs kept the hot anions from pairing. So fast a quench leaves more disorder than a real glass has, and the composition may really crystallise or unmix.", "cells": 6, "density": {"method": "The volume that VASP's r²SCAN+rVV10 gave after the learned potential's quench.", "known_error": "It was 4% from the measured density (root mean square) in 45 oxide glasses and dense films.", "g_per_cm3": 2.25}, "thermal_conductivity": {"method": "Calculated by the harmonic theory of Allen and Feldman, in r²SCAN+rVV10 without spin, by our plane-wave PAW DFT code. That relaxed each cell's atoms again at its volume, to 0.003 eV/Å, and found its force constants by perturbation theory, at 500 eV and Γ. They were interpolated to 4×4×4 wavevectors, with the long-ranged forces of the Born charges. A mode's diffusivity sums its couplings to the others by the heat flux, and we gave that sum's delta function a Gaussian's standard deviation of 1.6 to 1.7 meV, which is four spacings of the lower half of the modes. The modes have Bose–Einstein statistics, and the structure is frozen at every temperature. Anharmonicity, the long free paths of sound waves, any electrons' heat and a film's interfaces are left out.", "known_error": "It usually reads low, and it failed its check on films. For about 55 bulk oxide glasses at room temperature, it gave a median 0.8 of the measured value, and 0.65 to 1.1 for eight in ten. About a quarter of those were measured as diffusivities, which we multiplied by our own heat capacities. For 19 oxide and nitride films the median was 0.8 too, but that range was 0.5 to 1.6, and it predicted the changes between one laboratory's films no better than assuming none. In–Zn and In–Ga–Zn oxides read 0.45 to 0.75, and no oxide of Hf or Zr could be checked. Other temperatures are nearly unchecked, and the cold values can be much lower still, as Si₃N₄'s was at 100 K.", "numerical_tests": "In tests on three to fourteen oxide cells each, other k-points, a higher cutoff or HSE06 moved the value at 300 K by under 2%. Twice the atoms moved Al₂O₃'s by 2%, and SiO₂'s by −1 ± 8%. VASP's force constants, with our own sum, agreed within 3% in two cells.", "cautions": ["Some of these results are doubtful; see the notes after them."], "at_300_k_w_per_m_k": 0.752, "its_standard_error_over_the_cells": 0.02, "by_cell_at_300_k_w_per_m_k": {"1": 0.832, "2": 0.737, "3": 0.761, "4": 0.707, "5": 0.729, "6": 0.746}, "thermal_diffusivity_at_300_k_mm2_per_s": 0.442, "by_temperature_w_per_m_k": {"100 K": 0.377, "150 K": 0.517, "200 K": 0.619, "250 K": 0.694, "300 K": 0.752, "400 K": 0.835, "500 K": 0.89, "600 K": 0.927}, "notes_on_the_results": {"cautions": ["In cell 5, some interpolated modes away from Γ are imaginary, and are left out."]}}, "minimum_thermal_conductivity": {"method": "Cahill and Pohl's formula, for comparison, with the speeds of sound from Voigt's averages of VASP's r²SCAN+rVV10 elastic constants. For those a learned potential proposed how the ions follow a strain.", "known_error": "For about 75 oxides and nitrides, the value at 300 K was a median 1.0 times the measured one, and 0.7 to 1.6 for eight in ten. Such cells' Young's moduli average about a fifth under the measured ones, so the speeds are probably a tenth low.", "longitudinal_and_transverse_speeds_km_per_s": [5.12, 2.94], "at_300_k_w_per_m_k": 0.95, "at_high_temperature_w_per_m_k": 1.1}, "thermodynamics": {"method": "Our harmonic sums over the same r²SCAN+rVV10 modes of our DFT code, at constant volume.", "known_error": "They weren't checked against measurements. They leave out anharmonicity, expansion, the glass transition and the configurational entropy.", "heat_capacity_j_per_g_k": {"100 K": 0.276, "150 K": 0.424, "200 K": 0.553, "250 K": 0.663, "300 K": 0.759, "400 K": 0.909, "500 K": 1.02, "600 K": 1.09}, "vibrational_entropy_at_300_k_j_per_k_and_mole_of_atoms": 13.8, "zero_point_energy_mev_per_atom": 112.0}, "vibrations": {"method": "Our sums over the same harmonic r²SCAN+rVV10 modes and Allen–Feldman diffusivities of our DFT code, with the cells pooled. A participation ratio is 1 where all atoms share a mode's energy equally.", "known_error": "They weren't checked against measurements. In four cells of various glasses, VASP's wavenumbers agreed within about 5 cm⁻¹ (root mean square). So small a cell describes the lowest band poorly, and overstates a localised mode's participation ratio.", "columns": ["per cent of the modes", "their mean diffusivity in mm²/s", "per cent of the conductivity at 300 K", "their mean participation ratio at Γ", "per cent of the infrared intensity at Γ, by the Born charges of every cell"], "by_wavenumber_per_cm": {"0 to 100": [7.0, 0.766, 21.3, 0.46, 0.1], "100 to 200": [10.8, 0.604, 25.0, 0.46, 0.2], "200 to 300": [10.2, 0.504, 18.3, 0.44, 0.6], "300 to 400": [10.9, 0.407, 14.1, 0.44, 2.3], "400 to 500": [10.6, 0.312, 9.2, 0.43, 7.3], "500 to 600": [6.9, 0.24, 3.9, 0.36, 4.5], "600 to 700": [6.9, 0.228, 2.9, 0.25, 3.5], "700 to 800": [5.7, 0.259, 2.3, 0.29, 4.1], "800 to 900": [4.3, 0.118, 0.6, 0.17, 5.0], "900 to 1000": [5.5, 0.129, 0.6, 0.17, 12.4], "1000 to 1100": [5.5, 0.177, 0.6, 0.17, 20.7], "1100 to 1200": [6.2, 0.224, 0.7, 0.19, 14.5], "1200 to 1300": [3.1, 0.142, 0.2, 0.12, 6.0], "1300 to 1400": [3.9, 0.175, 0.2, 0.1, 11.2], "1400 to 1500": [1.9, 0.206, 0.1, 0.07, 6.0], "1500 to 1600": [0.6, 0.149, 0.0, 0.05, 1.6]}}, "dielectric_response": {"method": "Perturbation theory in r²SCAN+rVV10 by our DFT code, on a shifted 2×2×2 mesh, with the ions' part from the harmonic modes at Γ. One soft mode can dominate that part in a cell, so these are medians over every cell.", "known_error": "These weren't themselves checked against measurements. In 356 oxide cells both constants were a median 2% above those of a method in VASP, whose static constant erred by about 25% against measured oxides. That one was 1.6 to 1.8 times too high for five of nine films with much La or Zr, and only 0.4 to 0.6 of the four highest measured constants, those of Nb₂O₅, SrTa₂O₆, LaLuO₃ and a bismuth borate.", "electronic_dielectric_constant": 2.21, "static_dielectric_constant": 4.05, "mean_born_charges_e": {"B": 2.36, "O": -1.55, "P": 3.42, "Si": 3.29}}, "run_times": ["r²SCAN+rVV10 relaxation, perturbation theory with a field and Allen–Feldman sums in our DFT code, 6 runs (98 to 101 atoms): 311 to 493 s each on 16 vCPUs (AMD EPYC)."]}